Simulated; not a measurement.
{"formula": "HfNiAl3", "space_group": "Pnma", "property": "Bader charges", "method": {"name": "r²SCAN, with Bader's analysis of the density", "program": "our DFT code", "known_error": "In our tests on over 100 crystals, our DFT code's and VASP's mean charges of an element differed by 0.01 e in the median, and by about 0.3 e at most, in perchlorates, where our DFT code's match a calculation with all the electrons."}, "notes": ["Sites are numbered by element in the order of the structure's list, and are given only where an element's atoms differ by 0.05 e or more.", "A Bader charge is not an oxidation state: in a salt it's usually smaller, and in an alloy it also counts how the atoms share the space.", "Our own script averages the atoms' charges, and gives any maximum of the density on a bond between two like atoms of a non-metal or metalloid to those atoms.", "Electrons between the atoms, as in an electride, count as an atom's unless the density has a maximum there.", "The values leave out spin–orbit coupling."], "values": {"mean_charges_e": {"Hf": 1.19, "Ni": -4.03, "Al": 0.95}, "charges_of_unlike_sites_e": {"Al1": 1.3, "Al2": 0.61, "Al3": 0.93}, "mean_basin_volumes_Å3": {"Hf": 17.0, "Ni": 27.6, "Al": 11.1}}, "structure": {"cell": {"a": 7.896, "b": 3.875, "c": 10.188}, "sites": [["Hf", "4c", 0.1801, 0.25, 0.0087], ["Ni", "4c", 0.1076, 0.25, 0.3545], ["Al", "4c", 0.0582, 0.25, 0.5822], ["Al", "4c", 0.3568, 0.25, 0.7157], ["Al", "4c", 0.3901, 0.25, 0.2976]], "relaxed_in": "r²SCAN", "starting_structure": "a calculated one from the Alexandria database"}, "ground_state": {"method": "r²SCAN", "program": "our DFT code", "energy_above_hull_meV_per_atom": 72, "magnetic_order": "none"}, "run_times": {"this_property": ["Our DFT code, r²SCAN single point with Bader charges (20 atoms, 300 k-points): 28 s on 16 vCPUs (AMD EPYC)."]}}